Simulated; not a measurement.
{"formula": "Nb4MnRu5", "space_group": "C2/m", "property": "Mössbauer parameters", "of": {"nucleus": "99Ru"}, "method": {"name": "r²SCAN", "program": "dft", "known_error": "In our tests its isomer shifts missed 11 measured ones by 0.06 mm/s on average, of a range of 1.9."}, "notes": ["The parameters are for atoms at rest. Velocities are for the γ ray of 89.4 keV. The coupling is eQVzz, for the excited level's tabulated quadrupole moment Q of +231 mb (Stone, IAEA, INDC(NDS)-0833, 2021). A site's number counts its element's sites in the structure's order.", "The hyperfine field rests on the calculated magnetic order, leaves out its orbital and dipolar parts, which can be as large, and isn't given as a value. In our tests on two oxides, with parallel spins, it was 0.9 and 2.9 times the measured one.", "The isomer shift is against Ru metal, from the density at the nucleus by a straight line that is fitted to the measured shifts of 11 sites. Four of those are complex ions, which we calculated in salts of our own choice. We haven't compared this nucleus's calculated couplings with measured ones.", "The gradients are those of the magnetic state, whose order, uneven filling of the orbitals or slight distortion can give a site a gradient or an asymmetry that the structure's symmetry forbids.", "The remaining notes are on the crystal's structure and ground state.", "r²SCAN can give a metal moments that are too large, or that the real one lacks, and can choose the wrong order."], "values": {"sites": {"Ru1": {"isomer_shift_mm_per_s": -0.05, "quadrupole_coupling_mm_per_s": 0.27, "Vzz_1e21_V_per_m2": 3.43, "asymmetry": 0.58, "Vzz_axis": "along b", "contact_hyperfine_field_T": null}, "Ru2": {"isomer_shift_mm_per_s": 0.01, "quadrupole_coupling_mm_per_s": -0.44, "Vzz_1e21_V_per_m2": -5.66, "asymmetry": 0.52, "Vzz_axis": "towards a neighbouring Ru", "contact_hyperfine_field_T": null}, "Ru3": {"isomer_shift_mm_per_s": 0.01, "quadrupole_coupling_mm_per_s": 0.34, "Vzz_1e21_V_per_m2": 4.45, "asymmetry": 0.12, "Vzz_axis": "at 85° to its shortest bond (to Nb)", "contact_hyperfine_field_T": null}}, "mean_isomer_shift_mm_per_s": 0.0}, "structure": {"cell": {"a": 14.532, "b": 4.295, "c": 5.349, "beta": 112.72}, "sites": [["Nb", "4i", 0.1979, 0, 0.2668], ["Nb", "4i", 0.4155, 0, 0.1827], ["Mn", "2a", 0, 0, 0], ["Ru", "2c", 0, 0, 0.5], ["Ru", "4i", 0.2025, 0, 0.7889], ["Ru", "4i", 0.3841, 0, 0.636]], "relaxed_in": "r²SCAN", "starting_structure": "a calculated one from the Alexandria database"}, "ground_state": {"method": "r²SCAN", "program": "dft", "energy_above_hull_meV_per_atom": 95, "magnetic_order": "ferromagnetic"}, "notes_on_the_results": {"notes": ["At Ru1 the calculation gives a contact hyperfine field of −13.7 T, counted as positive along the crystal's net spin moment.", "At Ru2 the calculation gives a contact hyperfine field of +0.1 T, counted as positive along the crystal's net spin moment.", "At Ru3 the calculation gives a contact hyperfine field of −11.4 T, counted as positive along the crystal's net spin moment.", "By Löwdin's projections, Ru1's d orbitals hold 7.32 electrons, and dxy + dx²−y² − (dxz + dyz)/2 − dz² is +0.04, with z along the axis of Vzz; Ru2's d orbitals hold 7.30 electrons, and dxy + dx²−y² − (dxz + dyz)/2 − dz² is −0.04, with z along the axis of Vzz; Ru3's d orbitals hold 7.33 electrons, and dxy + dx²−y² − (dxz + dyz)/2 − dz² is +0.07, with z along the axis of Vzz. These counts move charge from anions to cations, so they compare only between sites with like neighbours, and to about 0.03 electron. A positive imbalance makes Vzz more positive, but uneven p orbitals, which aren't counted, often outweigh it."]}, "run_times": {"this_property": ["r²SCAN single point with electric field gradients, 2 runs (10 atoms, spin-polarised): 2.1 min (1,296 k-points) and 3.4 min (2,560 k-points) on 16 vCPUs (AMD EPYC).", "r²SCAN single point (10 atoms, 576 k-points, spin-polarised): 59 s on 16 vCPUs (AMD EPYC).", "Together these used 1.7 vCPU-hours."]}}